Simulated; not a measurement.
{"formula": "MnNi2Ga2", "space_group": "P-3m1", "property": "magnetic ground state among collinear orders", "method": {"name": "r²SCAN", "program": "dft", "known_error": "On metals of V to Ni other than oxides and halides in our tests, it told rightly whether a magnet has a net moment or is an antiferromagnet in 82 of 96, made strong magnets' net moments 14% too large on average, and gave moments to 13 of 22 that have no magnetic order. Its competing phases and elements may have used any of our builds. Put on one zero, their energies agreed within 0.13 meV per atom in nine of ten, but about one magnetic run in fifty ended in another state."}, "notes": ["The moments are spins alone, and a site's is that within a sphere whose radius is about 0.4 of its atom's shortest bond.", "The polarisation is averaged over about 0.1 eV.", "Moments that are too large can reverse the polarisation's sign, as they do in iron.", "In our tests r²SCAN made most magnetic metals' net moments too large, a few by over half. A weak moment can be several times too large, and even a large one may not be real."], "caution": "Some of these results are doubtful; see the notes after them.", "values": {"magnetic_order": "ferromagnetic", "kind_of_order_is_decided_in_this_method": true, "net_moment_μB_per_formula_unit": 3.99, "magnetisation_T": 0.68, "site_moments_μB": {"Mn": 3.69, "Ni": 0.18}, "spin_polarisation_at_fermi_level_percent": 16, "list_of_orders": [{"order": "parallel spins", "energy_meV_per_magnetic_atom": 0}, {"order": "spins opposed in 2/3 of the Mn–Mn pairs at 4.06 Å, all at 4.80 Å and 2/3 at 7.04 Å", "energy_meV_per_magnetic_atom": 16.6}, {"order": "spins opposed in 2/3 of the Mn–Mn pairs at 4.06 Å, none at 4.80 Å and 2/3 at 7.04 Å", "energy_meV_per_magnetic_atom": 25}, {"order": "spins opposed in 1/3 of the Mn–Mn pairs at 4.06 Å, none at 4.80 Å and 2/3 at 7.04 Å", "energy_meV_per_magnetic_atom": 30}]}, "structure": {"cell": {"a": 4.066, "c": 4.796}, "sites": [["Mn", "1a", 0, 0, 0], ["Ni", "2d", "1/3", "2/3", 0.1521], ["Ga", "2d", "1/3", "2/3", 0.6516]], "relaxed_in": "r²SCAN", "starting_structure": "a calculated one from the Alexandria database"}, "ground_state": {"method": "r²SCAN", "program": "dft", "energy_above_hull_meV_per_atom": 72}, "notes_on_the_results": {"notes": ["By their coarse meshes of k-points, the list's energies can be several meV off.", "This is the lowest state found from seven collinear starts. The list's distances and energies, per Mn, are from rougher runs with fewer k-points, on the structure relaxed from parallel spins. With the two compared states relaxed and with the full k-points, the best other state lies 5.0 meV per Mn higher. The list leaves out further states, from +33 up."]}}